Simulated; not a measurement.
{"formula": "MgVB3", "space_group": "Cmcm", "property": "plasma frequency and Fermi velocity", "method": {"name": "r²SCAN", "program": "The DFT code and BoltzTraP2 26.3.1", "known_error": "In our tests on 28 metals, its plasma frequencies missed the measured ones by 13% in the median and were mostly too high, most of all in the magnets Fe and FeSn, at 1.7 and 2.6 times the measured."}, "notes": ["BoltzTraP2 interpolated the bands from 981 irreducible k-points. The sums over the Fermi surface are at 300 K, without spin–orbit coupling. The plasma frequency is Drude's, unscreened. All electrons are taken to have one mean free path λ, which isn't calculated. Correlations that make electrons heavier are left out."], "values": {"plasma_frequency_eV": 3.04, "rms_fermi_velocity_1e5_m_per_s": 4.72, "resistivity_times_mean_free_path_1e-16_ohm_m2": 25.8, "lowest_plasma_frequency_eV": 1.75, "highest_plasma_frequency_eV": 3.87, "resistivity_times_mean_free_path_along_best_axis_1e-16_ohm_m2": 15.6, "resistivity_times_mean_free_path_along_worst_axis_1e-16_ohm_m2": 74.0}, "structure": {"cell": {"a": 3.127, "b": 19.873, "c": 3.008}, "sites": [["Mg", "4c", 0, 0.1978, 0.25], ["V", "4c", 0, 0.9377, 0.25], ["B", "4c", 0, 0.351, 0.25], ["B", "4c", 0, 0.5216, 0.25], ["B", "4c", 0, 0.6089, 0.25]], "relaxed_in": "r²SCAN", "starting_structure": "a calculated one from the Alexandria database"}, "ground_state": {"method": "r²SCAN", "program": "dft", "energy_above_hull_meV_per_atom": 94, "magnetic_order": "none"}, "notes_on_the_results": {"notes": ["The plasma frequency is 3.87 eV along c, 3.11 along a and 1.75 along b, with a root mean square of 3.04. On their own k-mesh, these sums have 0.15 states per eV and atom at the Fermi level.", "The resistivity times λ is 15.6 × 10⁻¹⁶ Ω m² along c, 25.8 along a and 74.0 along b, with a harmonic mean of 25.8."]}, "run_times": {"this_property": ["r²SCAN single point with band energies (10 atoms, 448 k-points, bands at 154 k-points): 12 s on 4 vCPUs (AMD EPYC).", "r²SCAN single point with band energies, 4 runs (10 atoms, 448 k-points): from 5 s (bands at 410 k-points) to 11 s (bands at 320 k-points) on 16 vCPUs (AMD EPYC), summing to 33 s.", "BoltzTraP2, band interpolation and Boltzmann transport, 3 runs (10 atoms, 5 bands): from 4 s (154 irreducible k-points) to 8 s (981 irreducible k-points) on 4 vCPUs (Intel Xeon), summing to 16 s.", "Together these used 11 vCPU-minutes."]}}